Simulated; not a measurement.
{"material": "amorphous W₅₀Zr₅₀", "nominal_atomic_percent": {"W": 50.0, "Zr": 50.0}, "how_its_cells_were_made": "The learned potential PET-MAD-S 1.6 cooled 6 melts of about 100 atoms (starting temperature 2400 to 2700 K) at 19 to 22 K/ps, with its pressure corrected to DFT's, to 45% of their starting temperature, and then to 300 K in a few ps. VASP, in r²SCAN at one k-point, without spin, then relaxed each glass's atoms and volume at 0 K. So fast a quench leaves more disorder than a real glass has, and the composition may really crystallise or unmix.", "cell": "Number 3 of 6. One cell's values scatter about the glass's.", "atoms_in_the_cell": {"W": 50, "Zr": 50}, "structure": {"method": "A learned potential's quench, relaxed in r²SCAN by VASP.", "cubic_cell_side_angstrom": 12.566, "positions_angstrom": {"W": [[2.72, 6.35, 3.07], [8.7, 5.05, 12.0], [9.84, 9.66, 12.07], [10.65, 7.75, 7.74], [4.08, 0.09, 12.13], [5.91, 1.05, 1.4], [11.4, 1.44, 0.48], [7.58, 10.19, 5.16], [0.91, 10.42, 2.05], [0.76, 11.4, 7.23], [8.83, 11.75, 7.13], [3.06, 9.95, 7.13], [3.43, 11.82, 2.09], [3.16, 1.9, 1.34], [8.87, 1.1, 1.26], [0.71, 8.7, 6.41], [9.5, 0.76, 9.07], [1.47, 6.05, 5.37], [3.14, 9.11, 2.64], [9.7, 4.65, 4.35], [9.91, 3.87, 1.52], [6.74, 0.34, 5.62], [7.87, 11.21, 0.46], [0.15, 6.08, 7.73], [12.19, 11.63, 4.38], [3.13, 8.21, 5.13], [0.59, 2.82, 1.55], [11.39, 6.77, 5.4], [4.88, 2.73, 12.0], [10.33, 7.03, 3.12], [0.61, 8.27, 3.74], [11.78, 7.95, 11.01], [5.62, 8.36, 6.4], [3.85, 9.07, 9.32], [11.51, 8.86, 1.55], [8.3, 9.06, 7.47], [7.16, 6.17, 10.21], [1.44, 1.31, 8.19], [10.07, 12.23, 11.58], [6.33, 8.39, 9.14], [9.17, 7.96, 9.9], [12.42, 10.25, 11.88], [5.84, 5.13, 12.25], [7.01, 12.01, 3.06], [7.0, 0.86, 8.27], [7.27, 4.74, 5.05], [5.58, 7.79, 3.84], [7.4, 3.14, 0.52], [1.2, 0.58, 2.85], [11.26, 0.31, 6.71]], "Zr": [[9.07, 2.31, 6.41], [6.45, 5.86, 7.57], [8.49, 9.13, 2.47], [5.44, 10.71, 10.9], [5.9, 10.92, 7.72], [4.25, 7.18, 11.08], [8.14, 10.73, 9.93], [12.17, 0.38, 9.91], [1.21, 12.53, 0.09], [1.17, 7.41, 0.71], [4.91, 10.68, 4.69], [7.3, 3.39, 9.65], [10.49, 9.68, 5.41], [7.22, 8.24, 12.15], [5.09, 4.0, 2.36], [11.81, 3.14, 8.64], [12.37, 5.32, 2.81], [1.94, 2.38, 10.98], [4.66, 7.09, 1.33], [3.18, 6.88, 7.76], [4.27, 4.41, 9.72], [12.03, 3.91, 5.84], [5.78, 2.94, 6.58], [10.13, 6.91, 0.39], [3.75, 0.39, 6.84], [12.04, 4.39, 12.19], [2.18, 11.09, 4.71], [4.54, 1.36, 9.47], [5.56, 10.1, 1.54], [9.53, 5.24, 7.24], [7.15, 0.8, 11.25], [1.08, 1.43, 5.52], [9.8, 2.58, 11.13], [1.09, 8.81, 9.29], [2.82, 9.84, 12.3], [2.72, 4.7, 0.43], [10.73, 11.54, 1.81], [10.96, 10.36, 8.84], [11.07, 2.02, 3.5], [4.42, 1.31, 4.0], [9.39, 12.43, 4.39], [1.44, 5.73, 10.19], [8.3, 7.31, 5.16], [4.49, 5.52, 5.17], [2.5, 11.63, 9.73], [2.35, 3.89, 7.27], [2.24, 3.6, 3.71], [10.61, 5.61, 9.91], [7.67, 2.49, 3.52], [7.64, 5.77, 2.32]]}}, "density": {"method": "The volume that VASP's r²SCAN gave after the learned potential's quench.", "known_error": "Against 31 measured amorphous metals it was 3% high on average, and its root-mean-square error in a change was 9%.", "g_per_cm3": 11.5}, "resistivity": {"method": "Calculated by the Kubo–Greenwood formula, in r²SCAN without spin, by our plane-wave PAW DFT code, at 500 eV on a shifted 3×3×3 mesh. The formula's delta function is broadened to a half-width of 0.1 eV at 1/e of its height. The conductivity is averaged over the axes. The structure is VASP's relaxed one, with no thermal motion, so the temperature enters only by the Fermi function. Spin–orbit coupling, localisation beyond the cell, and a real sample's impurities, voids and surfaces are left out.", "known_error": "It narrowly missed our bar on 93 measured amorphous metals with under 40% of Mn, Fe and Co. It was about 10% low on average, and the root-mean-square error of the logarithm was 26% (32% among films), against 53% for one constant. By a split made afterwards, the 71 that are based on transition metals give 21% against 28%, with 83% of clearly different pairs in the right order, where our bar is 85%. All ten that measure over 300 µΩ cm came out at 0.4 to 0.7 of that. Only one of the 93 held nitrogen, and none was a boride or phosphide of an early transition metal.", "at_300_k_microohm_cm": 157.0, "at_other_broadenings_microohm_cm": {"0.05 eV": 155.0, "0.2 eV": 150.0, "0.4 eV": 140.0}, "notes_on_the_results": {"cautions": ["Among the checked alloys that were calculated at 100 to 200 µΩ cm, one constant did as well as this method (22%), so a small difference from another such alloy may not be real."]}}, "density_of_states": {"method": "Our sums over the same levels, in r²SCAN without spin, by our plane-wave PAW DFT code, each broadened by exp(−x²/s²) with s = 0.15 eV, and counting both spins.", "known_error": "It wasn't checked against measurements. A measured Sommerfeld coefficient is larger than the bare one, by the electrons' coupling to vibrations and spins.", "at_the_fermi_level_per_ev_and_atom": 0.87}, "run_times": ["r²SCAN ground state and Kubo–Greenwood sums in our DFT code (100 atoms): 437 s on 16 vCPUs (AMD EPYC)."]}